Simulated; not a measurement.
{"formula": "Ho5Bi3", "space_group": "Pnma", "property": "relaxed structure and formation energy", "method": {"name": "r²SCAN+rVV10", "program": "our DFT code", "known_error": "On compounds with a large volume per atom in our tests, it missed measured formation enthalpies by 0.06 eV per atom and volumes by 1.7% on average. Its competing phases and elements may have used any of our builds. Put on one zero, their energies agreed within 0.13 meV per atom in nine of ten, but about one magnetic run in fifty ended in another state."}, "notes": ["A learned potential took the relaxation's first steps, and DFT finished it. No distortion of lower symmetry was looked for, except any that an order of spins or orbitals brings, so the crystal may be unstable against one.", "The values with spin–orbit coupling rest on a further run, with no atom moved and the spins started along c. All the others leave it out. In our tests on four compounds of Pb, formation energies lay 0.12 eV per atom below measured enthalpies on average without the coupling, and 0.03 below with it.", "The hull is built from a list of measured and predicted phases of these elements, in the same method. Most of those were relaxed by a learned potential and then loosely by DFT, which in a few left the potential's cell as it was.", "The states at the Fermi level are averaged over about 0.1 eV.", "A label such as Ho1 counts that element's sites, in the structure's order.", "The relaxed crystal is itself among the listed phases, one from the Materials Project.", "Ho is calculated as trivalent, with its 4f electrons held in the core, so their moment and levels are left out. Its PAW file is pslibrary's, regenerated with an added f projector that was set by agreement with VASP.", "Its values with spin–orbit coupling are our DFT code's without it, plus the changes that VASP finds in r²SCAN, since our DFT code can't add it with our PAW files that hold 4f electrons in the core."], "caution": "Some of these results are doubtful; see the notes after them.", "values": {"formation_energy_eV_per_atom": -0.841, "energy_above_hull_meV_per_atom": 0, "band_gap_eV": 0.0, "states_at_fermi_level_per_eV_per_atom": 0.66, "unenhanced_sommerfeld_coefficient_mJ_per_K2_per_mol_of_atoms": 1.55, "density_g_per_cm3": 10.63, "volume_Å3_per_atom": 28.35, "magnetic_order_without_4f_moments": "ferromagnetic", "kind_of_order_is_decided_in_this_method": false, "net_moment_without_4f_moments_μB_per_formula_unit": 0.19, "formation_energy_with_spin_orbit_eV_per_atom": -0.813, "band_gap_with_spin_orbit_eV": 0.0, "dimensions_of_bonding": 3, "is_polar": false, "nearest_neighbours_Å": {"Ho–Bi": 3.03}, "neighbours": {"Ho1": "5 Bi (1 at 3.12, 2 at 3.16 and 2 at 3.19 Å) and 5 Ho at 3.30 to 3.71 Å", "Ho2": "6 Bi at 3.08 to 3.46 Å and 2 Ho at 3.52 and 3.65 Å", "Ho3": "5 Bi (1 at 3.03, 2 at 3.23 and 2 at 3.32 Å) and 5 Ho (2 at 3.43 and 3 at 3.71 Å)", "Ho4": "5 Bi at 3.04 to 3.53 Å and 5 Ho at 3.30 to 3.71 Å", "Bi1": "8 Ho at 3.03 to 3.46 Å [triangular dodecahedron]", "Bi2": "9 Ho at 3.16 to 3.53 Å"}, "lowest_mixture_of_other_formulas": [{"formula": "Ho2Bi", "space_group": "P4/nmm", "share_of_atoms": 0.75, "formation_energy_eV_per_atom": -0.751, "structure_is_from": "Alexandria"}, {"formula": "HoBi", "space_group": "Fm-3m", "share_of_atoms": 0.25, "formation_energy_eV_per_atom": -1.09, "structure_is_from": "the Materials Project"}], "energy_above_that_mixture_meV_per_atom": -6}, "structure": {"cell": {"a": 11.883, "b": 9.349, "c": 8.166}, "sites": [["Ho", "4c", 0.0046, 0.25, 0.0203], ["Ho", "4c", 0.2267, 0.25, 0.329], ["Ho", "4c", 0.2906, 0.25, 0.8397], ["Ho", "8d", 0.0648, 0.0626, 0.6891], ["Bi", "4c", 0.4718, 0.25, 0.1009], ["Bi", "8d", 0.1749, 0.5074, 0.0629]], "relaxed_in": "r²SCAN+rVV10", "before_relaxation": {"source": "a calculated one from the Materials Project", "space_group": "Pnma", "cell": {"a": 11.977, "b": 9.399, "c": 8.234}, "sites": [["Ho", "4c", 0.005, 0.25, 0.0211], ["Ho", "4c", 0.2265, 0.25, 0.329], ["Ho", "4c", 0.291, 0.25, 0.84], ["Ho", "8d", 0.065, 0.0632, 0.689], ["Bi", "4c", 0.472, 0.25, 0.1008], ["Bi", "8d", 0.1752, 0.5078, 0.0621]]}}, "notes_on_the_results": {"notes": ["Its only moments lie outside the 4f shells of Ho. The real crystal's order would be set by the 4f moments, which are left out.", "The formation energy is relative to hcp Ho (with weak ferromagnetic 5d moments in r²SCAN+rVV10; another order or stacking of that metal may lie slightly lower) and rhombohedral Bi.", "Another structure of this formula, one from the Materials Project in space group Pnma too, lies 5 meV per atom below the crystal, which counts as a tie, and has nearly the same volume.", "Formation energies here have false steps from one lanthanide to the next. The energy above the hull mostly cancels these steps. These calculations overstate the lanthanides' contraction.", "The magnetic order is undecided, since the lowest states are too close to rank with confidence. DFT often gives a metal weak moments, outside its 4f shells, that the real one lacks, so this one's may not be real. In the real crystal, ordered 4f spins can induce such weak moments, and set their order.", "Its states at the Fermi level have no value with spin–orbit coupling, since the ground state and the further runs with it and without it don't all have the same net moment, which may or may not be the coupling's doing."]}, "run_times": {"relaxation_and_ground_state": ["The learned potential PET-OMat, first guess at the structure, which DFT may not use (32 atoms): 8 s on 4 vCPUs (Intel Xeon).", "Our DFT code, r²SCAN+rVV10 single point, 15 runs: from 23 s (32 atoms, 36 k-points, light settings) to 6.0 min (32 atoms, 96 k-points, spin-polarised) on 16 vCPUs, summing to 29 min.", "Our DFT code, r²SCAN+rVV10 relaxation, 2 runs (32 atoms, 54 k-points, spin-polarised, 6 steps): 3.3 to 5.0 min each on 16 vCPUs (Intel Xeon).", "Our DFT code, r²SCAN+rVV10 single point with band energies (32 atoms, 96 k-points, bands at 72 k-points, spin-polarised): 10 min on 16 vCPUs (Intel Xeon)."]}}